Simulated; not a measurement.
{"formula": "VPt6Ag", "space_group": "P4/mmm", "property": "magnetic ground state among collinear orders", "method": {"name": "r²SCAN", "program": "dft", "known_error": "On metals of V to Ni other than oxides and halides in our tests, it told rightly whether a magnet has a net moment or is an antiferromagnet in 82 of 96, made strong magnets' net moments 14% too large on average, and gave moments to 13 of 22 that have no magnetic order. Its competing phases and elements may have used any of our builds. Put on one zero, their energies agreed within 0.13 meV per atom in nine of ten, but about one magnetic run in fifty ended in another state."}, "notes": ["The moments are spins alone, and a site's is that within a sphere whose radius is about 0.4 of its atom's shortest bond.", "The values with spin–orbit coupling rest on a further run, with no atom moved and the spins started along c. All the others leave it out.", "Plain r²SCAN's moments in the antiferromagnetic metals that we tested were about right where the measured ones are large, but 1 to 2 μB too high where those are about 2 μB or less. Plain r²SCAN also gives moments, small or large, to many metals that have no magnetic order."], "caution": "Some of these results are doubtful; see the notes after them.", "structure": {"cell": {"a": 3.928, "c": 7.841}, "sites": [["V", "1a", 0, 0, 0], ["Pt", "1c", 0.5, 0.5, 0], ["Pt", "1d", 0.5, 0.5, 0.5], ["Pt", "4i", 0, 0.5, 0.2382], ["Ag", "1b", 0, 0, 0.5]], "relaxed_in": "r²SCAN", "starting_structure": "a calculated one from the Alexandria database"}, "values": {"magnetic_order": "antiferromagnetic", "kind_of_order_is_decided_in_this_method": true, "net_moment_μB_per_formula_unit": 0.0, "site_moments_μB": {"V": [1.17, -1.17]}, "with_spin_orbit": {"sizes_of_spin_moments_μB": {"V": 1.22}}, "without_it_on_the_same_k_points": {"sizes_of_spin_moments_μB": {"V": 1.28}}, "list_of_orders": [{"order": "the ground state's order (spins opposed in all of the V–V pairs at 3.93 Å and all at 7.84 Å)", "energy_meV_per_magnetic_atom": -16.0}, {"order": "spins opposed in all of the V–V pairs at 3.93 Å and none at 7.84 Å", "energy_meV_per_magnetic_atom": -5.0}, {"order": "spins opposed in none of the V–V pairs at 3.93 Å and all at 7.84 Å", "energy_meV_per_magnetic_atom": -1.6}, {"order": "parallel spins", "energy_meV_per_magnetic_atom": 0}]}, "ground_state": {"method": "r²SCAN", "program": "dft", "energy_above_hull_meV_per_atom": 9}, "notes_on_the_results": {"notes": ["By their coarse meshes of k-points, the list's energies can be several meV off.", "Spins are opposed in all of the V–V pairs at 3.93 Å and in none at 5.56 Å. The spins form alternating (111) layers, 2.6 Å apart.", "This is the lowest state found from seven collinear starts. The list's distances and energies, per V, are from rougher runs with fewer k-points, on the structure relaxed from parallel spins. With the full k-points, and relaxed only where that promised a gain, this state lies 10.9 meV per V below parallel spins. Relaxing this order promised next to no gain, so its structure is the one to which the parallel start relaxed. The list leaves out further states, from +32 up."]}}